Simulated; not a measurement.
{"formula": "CaSc5Ag6", "space_group": "Immm", "property": "relaxed structure and formation energy", "method": {"name": "r²SCAN", "program": "dft", "known_error": "On alloys and other crystals with few anions or none in our tests, it missed measured formation enthalpies by 0.05 eV per atom and volumes by 1.5% on average. Its competing phases and elements may have used any of our builds. Put on one zero, their energies agreed within 0.13 meV per atom in nine of ten, but about one magnetic run in fifty ended in another state."}, "notes": ["A learned potential took the relaxation's first steps, and DFT finished it. No distortion of lower symmetry was looked for, except any that an order of spins or orbitals brings, so the crystal may be unstable against one.", "The hull is built from a list of measured and predicted phases of these elements, in the same method. Most of those were relaxed by a learned potential and then loosely by DFT, which in a few left the potential's cell as it was.", "In our tests the cohesive energies of 22 transition metals missed by 0.4 eV per atom on average, and a compound carries its elements' errors in proportion.", "The states at the Fermi level are averaged over about 0.1 eV.", "A label such as Sc1 counts that element's sites, in the structure's order.", "The formation energy is relative to fcc Ca, hcp Sc (ferromagnetic in r²SCAN, unlike the real metal; the moments lower that metal by about 40 meV per Sc atom) and fcc Ag.", "Our list of phases has no other structure of this formula, so none was compared."], "values": {"formation_energy_eV_per_atom": -0.249, "energy_above_hull_meV_per_atom": 24, "cohesive_energy_eV_per_atom": 3.54, "band_gap_eV": 0.0, "states_at_fermi_level_per_eV_per_atom": 0.73, "unenhanced_sommerfeld_coefficient_mJ_per_K2_per_mol_of_atoms": 1.72, "density_g_per_cm3": 6.13, "volume_Å3_per_atom": 20.6, "magnetic_order": "none", "dimensions_of_bonding": 3, "is_polar": false, "nearest_neighbours_Å": {"Sc–Ag": 2.89, "Ca–Ag": 3.08}, "neighbours": {"Ca": "8 Ag (4 at 3.08 and 4 at 3.13 Å) and 6 Sc (4 at 3.42 and 2 at 3.46 Å)", "Sc1": "8 Ag (4 at 2.90 and 4 at 3.02 Å), 2 Ca at 3.46 Å and 4 Sc at 3.47 Å", "Sc2": "8 Ag (2 at 2.93 and 6 at 2.94 Å) and 6 Sc (2 at 3.45, 2 at 3.46 and 2 at 3.47 Å)", "Sc3": "8 Ag (2 at 2.89 and 6 at 3.05 Å), 2 Ca at 3.42 Å and 4 Sc (2 at 3.45 and 2 at 3.46 Å)", "Ag1": "6 Sc (2 at 2.90, 2 at 2.93 and 2 at 3.05 Å), 2 Ca at 3.08 Å and 5 Ag (1 at 3.15 and 4 at 3.52 Å)", "Ag2": "7 Sc at 2.89 to 3.05 Å, 1 Ca at 3.13 Å and 5 Ag (1 at 3.28, 2 at 3.32 and 2 at 3.52 Å)"}, "lowest_mixture_of_other_formulas": [{"formula": "ScAg", "space_group": "Pm-3m", "share_of_atoms": 0.833, "formation_energy_eV_per_atom": -0.266, "structure_is_from": "the Materials Project"}, {"formula": "CaAg", "space_group": "Cmcm", "share_of_atoms": 0.167, "formation_energy_eV_per_atom": -0.306, "structure_is_from": "the Materials Project"}], "energy_above_that_mixture_meV_per_atom": 24}, "structure": {"cell": {"a": 4.878, "b": 6.925, "c": 14.634}, "sites": [["Ca", "2a", 0, 0, 0], ["Sc", "2d", 0.5, 0, 0.5], ["Sc", "4i", 0, 0, 0.3311], ["Sc", "4j", 0.5, 0, 0.164], ["Ag", "4h", 0, 0.2277, 0.5], ["Ag", "8l", 0, 0.2633, 0.1735]], "relaxed_in": "r²SCAN", "before_relaxation": {"source": "a calculated one from the Alexandria database", "space_group": "Immm", "cell": {"a": 4.901, "b": 6.965, "c": 14.721}, "sites": [["Ca", "2a", 0, 0, 0], ["Sc", "2d", 0.5, 0, 0.5], ["Sc", "4i", 0, 0, 0.3316], ["Sc", "4j", 0.5, 0, 0.1644], ["Ag", "4h", 0, 0.2301, 0.5], ["Ag", "8l", 0, 0.2616, 0.1731]]}}, "notes_on_the_results": {"notes": ["No lower state came from starting with parallel or opposed spins."]}, "run_times": {"relaxation_and_ground_state": ["The learned potential PET-MAD, first guess at the structure, which DFT may not use (12 atoms): 13 s on 4 vCPUs (AMD EPYC).", "r²SCAN single point, 10 runs (12 atoms): from 19 s (135 k-points, light settings) to 46 s (135 k-points, spin-polarised, light settings) on 4 vCPUs (AMD EPYC), summing to 4.8 min.", "r²SCAN single point (12 atoms, 360 k-points): 11 s on 16 vCPUs (AMD EPYC).", "r²SCAN relaxation, 2 runs (12 atoms): 12 s (160 k-points, 4 steps) and 22 s (360 k-points, 5 steps) on 16 vCPUs (AMD EPYC).", "r²SCAN single point with band energies (12 atoms, 200 k-points, bands at 162 k-points): 21 s on 16 vCPUs (AMD EPYC).", "Together these used 38 vCPU-minutes."]}}